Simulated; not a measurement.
{"formula": "ZnSiN2", "space_group": "Pna2_1", "property": "relaxed structure and ground state", "method": {"name": "optB86b-vdW", "program": "VASP 6.6.1", "in_general": "The crystal is relaxed with density functional theory in VASP, a plane-wave PAW code, using optB86b-vdW, a nonlocal van der Waals functional, with spin. DFT starts from a learned potential's guess (PET-MAD or PET-OMat) where that lies near the starting structure, and from the starting structure too where the guess goes far. A few collinear magnetic orders are tried wherever a moment survives, and the relaxation keeps the starting symmetry unless such an order lowers it. All this is at 0 K, for perfectly ordered crystals, without zero-point energy, spin–orbit coupling or a Hubbard U. VASP gives the energies, forces and stresses, and our own optimiser moves the atoms and the cell, with the stress corrected for the finite cutoff."}, "structure": {"cell": {"a": 5.257, "b": 6.272, "c": 5.05}, "sites": [["Zn", "4a", 0.0838, 0.1246, 0], ["Si", "4a", 0.073, 0.6251, 0.0001], ["N", "4a", 0.056, 0.5994, 0.3463], ["N", "4a", 0.1071, 0.1512, 0.4039]], "relaxed_in": "optB86b-vdW", "starting_structure": "a calculated one from the Materials Project", "before_relaxation": {"space_group": "Pna2_1", "cell": {"a": 5.239, "b": 6.252, "c": 5.025}, "sites": [["Zn", "4a", 0.0835, 0.1244, 0], ["Si", "4a", 0.0727, 0.6251, 0.0006], ["N", "4a", 0.0557, 0.5985, 0.3462], ["N", "4a", 0.108, 0.1522, 0.4054]]}}, "values": {"volume_Å3_per_atom": 10.41, "density_g_per_cm3": 4.85, "formation_energy_eV_per_atom": -0.915, "band_gap_eV": 3.37, "least_direct_gap_eV": 3.6, "magnetic_order": "none"}, "notes_on_the_results": {"notes": ["Relaxed ZnSiN₂: space group Pna2_1, 16 atoms in the primitive cell, 10.41 Å³ per atom, 4.85 g/cm³", "Neighbours: Zn has 4 N (1 at 2.03, 2 at 2.05 and 1 at 2.06 Å) [ZnN₄ tetrahedron, angles 105 to 117°]. Si has 4 N (1 at 1.75 and 3 at 1.76 Å) [SiN₄ tetrahedron]. N1 has 2 Si at 1.75 and 1.76 Å (122° apart) and 2 Zn at 2.03 and 2.05 Å. N2 has 2 Si at 1.76 Å (121° apart) and 2 Zn at 2.05 and 2.06 Å. The shortest Zn–Si distance is 3.01 Å, Si–Si 3.06 Å and Zn–Zn 3.06 Å.", "Formation energy: −0.915 eV per atom, from hcp Zn (space group P6_3/mmc), Si (space group Fd-3m) and N₂ molecules.", "Magnetism: no moments survive from a start with parallel spins.", "Band gap (optB86b-vdW): 3.37 eV, indirect, from the zone-boundary point k = (0, 0.5, 0.5) to Γ. The least direct gap is 3.60 eV, at Γ. Here k is in the reciprocal axes of the conventional cell."]}, "run_times": {"this_calculation": ["VASP, optB86b-vdW single point, 2 runs (16 atoms): 30 s (36 k-points, spin-polarised, light settings) and 53 s (120 k-points) on 32 vCPUs (AMD EPYC).", "The learned potential PET-OMat, finite-difference Hessian to precondition DFT's relaxation (16 atoms): 10 s on 4 vCPUs (AMD EPYC).", "VASP, optB86b-vdW relaxation (16 atoms, 36 k-points, 3 steps): 76 s on 32 vCPUs (AMD EPYC).", "VASP, optB86b-vdW single point with band energies (16 atoms, 72 k-points, bands at 109 k-points): 84 s on 32 vCPUs (AMD EPYC).", "Together these used 2.2 vCPU-hours."]}}